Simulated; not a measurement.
{"formula": "Ba3AuO", "space_group": "C2/m", "property": "optical response and colour of a metal", "method": {"name": "r²SCAN+rVV10", "program": "dft", "known_error": "In our tests on 21 metals, its reflectance near 633 nm missed the measured one by 4 percentage points in the median, but by 19 to 28 in copper, TiN and AuAl₂, and in an earlier test by 38 in VN."}, "notes": ["The spectrum is that of independent particles, without local fields or spin–orbit coupling. The free electrons' damping isn't calculated, but taken as 0.1 eV. The transitions between bands are smeared by 0.1 eV, and their lifetimes, which would smooth peaks and dips, are left out.", "A reflectance is a flat surface's at normal incidence, and the colour is that of its mirror reflection in daylight. They and ε are means over polarisations. The film is free-standing and has that mean ε, and the sunlight is AM1.5G. The sphere is far smaller than the wavelength, and a value for a range is a mean over photon energy.", "r²SCAN+rVV10 puts the filled d bands of Au too high, so any transitions from them begin too low, in a true metal by some tenths of an eV.", "The lowest plasmon is taken as the first energy at which ε₁ rises through zero with an ε₂ under 2, or under 5 if that zero is sharp."], "structure": {"cell": {"a": 14.302, "b": 10.666, "c": 4.648, "beta": 90.86}, "sites": [["Ba", "4i", 0.1081, 0, 0.7873], ["Ba", "8j", 0.1192, 0.3118, 0.2208], ["Au", "4i", 0.2775, 0, 0.2583], ["O", "4g", 0, 0.1642, 0]], "relaxed_in": "r²SCAN+rVV10", "starting_structure": "a calculated one from the Alexandria database"}, "values": {"unscreened_plasma_energy_of_free_electrons_eV": 1.95, "least_unscreened_plasma_energy_over_polarisations_eV": 1.59, "polarisation_of_plasmon_and_onset": "in the direction in which the crystal conducts best", "lowest_plasmon_eV": null, "interband_onset_eV": null, "reflectance_percent": {"450 nm": 27, "550 nm": 44, "633 nm": 44, "650 nm": 45}, "permittivity_at_633_nm": {"ε1": -2.0, "ε2": 7.8}, "interband_ε2": {"0.5 eV": 29, "0.75 eV": 24, "1 eV": 18, "1.25 eV": 12, "1.5 eV": 10, "2 eV": 7.6, "3 eV": 2.2, "5 eV": 4.5}, "plasmonic_quality_−ε1/ε2_at_633_nm": 0.25, "colour_CIELAB": {"L*": 71, "a*": -5, "b*": 20, "C*": 21}, "sunlight_absorbed_by_an_opaque_piece_percent": 56, "daylight_through_a_10_nm_film_percent": 57, "width_of_hyperbolic_range_eV": 0.0, "absorption_of_a_small_sphere_in_water_um2_per_um3": {"400 to 700 nm": 39, "700 to 1350 nm": 12}, "mean_interband_ε2_from_800_to_2500_nm": 18}, "ground_state": {"method": "r²SCAN+rVV10", "program": "dft", "energy_above_hull_meV_per_atom": 111, "magnetic_order": "none"}, "notes_on_the_results": {"notes": ["The free electrons' plasma energy is 1.95 eV (2.1 along b, 2.1 at 27° from c and 1.6 at 26° from a). The plasmon is given for light polarised in the direction in which the crystal conducts best. That polarisation's ε₁ first rises through zero at 1.62 eV, but with an ε₂ of 8.7 that is too damped to count as a plasmon. That polarisation has no plasmon up to 18 eV.", "Up to 8 eV, the mean ε₂ of the transitions between bands has a local peak of 4.6 at 5.1 eV. For light polarised in the direction in which the crystal conducts best, the ε₂ of the transitions between bands is already over 1 at 0.3 eV, the lowest energy that is looked at, so no onset is given.", "At 633 nm, depending on the polarisation, the reflectance runs from 42 to 48%, a contrast of 6 points.", "Between 0.5 and 5 eV, a small sphere of it in water absorbs with its most prominent peak at 2.48 eV, where its cross-section for each volume is 54 μm² per μm³ and ε is −2.3 + 3.8i for the polarisation that absorbs most. The sphere's plasmon needs ε₁ near −3.5 and a small ε₂.", "From 5.22 eV to 6.26 eV, ε₁ is negative for one polarisation and positive for another, and that is the widest of several such stretches. But to count as hyperbolic it has to be larger in size than ε₂ in both, and no such range is 0.05 eV wide. Within that stretch it comes nearest at 5.90 eV, where ε is −0.69 + 3.7i nearly perpendicular to the ab plane and 0.59 + 3.2i along b."]}, "run_times": {"this_property": ["r²SCAN+rVV10 single point with independent-particle optics (10 atoms, 168 k-points, 84-point k-mesh for the optics, 180 bands, k·p interpolation between the k-points): 34 s on 16 vCPUs (AMD EPYC)."]}}